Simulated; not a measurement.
{"formula": "FeGe2", "space_group": "C2/m", "property": "orbital make-up of the electronic states", "method": {"name": "r²SCAN, with Löwdin's projections of the states", "program": "our DFT code", "known_error": "In our tests on 61 crystals, our DFT code and VASP agreed within 0.05 eV on a centre and 1 point on a share nine times in ten, but another choice of orbitals often changes a share by 10 to 60% of itself, and typically moves a centre by 0.1 eV, or by 0.3 for an early metal's d and 0.7 for a metal's p."}, "notes": ["Our DFT code projects the states on free atoms' orbitals, made orthogonal by Löwdin's method, and our own script averages over energy, so counts and shares are approximate.", "A shell's centre is the mean energy of the middle 80% of its filled states, over all its element's atoms, and its marks are the means around their 10% and 90% points. Its count includes its share of the bonds, so a formally empty shell has one too.", "Energies are from the Fermi level, and states are counted down to −12 eV, or −17 for Ge 4s and Ge 4p. A shell may have gaps between its marks, so its centre is a mean and needn't be a level. Weight in a distant band can pull a mark far out, and the centre too.", "Densities of states are of both spins, and are converged to about 5%, except beside narrow peaks and in dips. Those at the Fermi level are averaged over about 0.1 eV, so beside a steep edge they take in its tail.", "The rest of the states lies in shells that aren't named, such as most elements' outer s, or in no orbital, as between the atoms. Most metals' empty p shells aren't projected on, so their neighbours' counts and shares take in part of that weight.", "The remaining notes are on the crystal's structure and ground state.", "r²SCAN puts the magnetic metals Cr, Fe and Co too low in energy beside many of their compounds, so one that has been made can seem unstable, most of all where that element is among its competing phases.", "r²SCAN can give a metal moments that are too large, or that the real one lacks, and can choose the wrong order."], "caution": "The crystal's structure or ground state is in some doubt; see the notes after the results.", "values": {"filled_shells": {"Fe 3d": {"electrons_per_atom": 6.9, "centre_eV": -2.24, "lower_mark_eV": -4.4, "upper_mark_eV": -0.7}, "Ge 4s": {"electrons_per_atom": 1.5, "centre_eV": -8.54, "lower_mark_eV": -12.0, "upper_mark_eV": -3.1}, "Ge 4p": {"electrons_per_atom": 2.7, "centre_eV": -4.02, "lower_mark_eV": -9.6, "upper_mark_eV": -1.0}}, "states_at_the_fermi_level_per_eV_per_atom": 0.26, "mean_states_per_eV_per_atom_in_ranges_from_the_fermi_level": {"−1.5 to 0 eV": 0.64, "−0.3 to 0 eV": 0.28, "0 to 0.3 eV": 0.33, "0 to 1.5 eV": 0.46}, "shares_at_the_fermi_level_percent": {"Fe 3d": 55, "Ge 4p": 36, "Ge 4s": 6, "the rest": 3}, "states_at_the_fermi_level_per_eV_per_atom_of_its_element": {"Fe 3d": 0.43, "Ge 4s": 0.022, "Ge 4p": 0.14}}, "structure": {"cell": {"a": 8.659, "b": 3.275, "c": 7.21, "beta": 120.39}, "sites": [["Fe", "4i", 0.1509, 0, 0.1883], ["Ge", "4i", 0.1581, 0, 0.5495], ["Ge", "4i", 0.4034, 0, 0.1071]], "relaxed_in": "r²SCAN", "starting_structure": "a calculated one from the Alexandria database"}, "ground_state": {"method": "r²SCAN", "program": "our DFT code", "energy_above_hull_meV_per_atom": 166, "magnetic_order": "antiferromagnetic"}, "notes_on_the_results": {"notes": ["Within 1.5 eV of the Fermi level the density of states, per eV and atom and averaged over about 0.1 eV, is highest (0.86) at +1.25 eV. Within 1.5 eV of the Fermi level it is lowest (0.15) at +0.50 eV.", "The remaining notes are on the crystal's structure and ground state.", "Another structure of this formula, one from the Materials Project in space group I4/mcm, lies 37 meV per atom below the crystal."]}, "run_times": {"this_property": ["Our DFT code, r²SCAN single point with density of states (12 atoms, 330 k-points, 1,800-point k-mesh for the density of states, spin-polarised): 68 s on 16 vCPUs (AMD EPYC)."]}}